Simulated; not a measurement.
{"fragment": "Ru(chd)", "formula": "RuC6H8", "covered_by": "Al*, 10 in the cell, or 9.3 a nm²", "abbreviations": {"chd": "1,3-cyclohexadiene, C6H8"}, "face": "RuAl(100)", "about": "Part of a network of reactions for the thermal atomic layer deposition of RuAl on itself. The slab was cut from the crystal at rev-vdW-DF2's lattice (a = 2.993 Å), and is 8.8 Å thick, with its lowest 57% of atoms held and Al outermost. In rev-vdW-DF2 it had the lowest surface energy of 8 endings of 5 low-index faces that aren't polar, each in its smallest cell, at chemical potentials midway between those of the film's equilibria with its two neighbouring solids. In rev-vdW-DF2's tests of this slab with Cl, CO and an adatom, a finer k-mesh than the energies' moved an energy of adsorption by up to 0.02 eV (0.9%), a wider cell (where the site was the same) by 0.02 eV (0.9%), and more held layers by 0.02 eV (1.2%), where the percentages are of those energies' mean size.", "method": "Plane-wave PAW DFT in our DFT code. rev-vdW-DF2 made the structures and vibrations, from starts that learned potentials proposed, and r²SCAN+rVV10, optB88-vdW and RPBE are single points on those structures. optB88-vdW is close kin to rev-vdW-DF2, so their agreement shows little. RPBE has no dispersion, so it binds large fragments too weakly, to the slab and to each other. A star marks what is adsorbed. Energies are electronic, with no zero-point energy unless they say so. PET-MAD ran with D3 dispersion. The slab is Al48Ru36, with its lowest 48 atoms held, in a cell of 1.07 nm² by 27.5 Å, with a dipole correction. Its k-mesh is 2×2 shifted for structures and 3×3 for energies, which are extrapolated from a Gaussian smearing of 0.2 eV. Each energy had a search for lower electronic states. rev-vdW-DF2's also tested for a magnet, and the other methods have spin only where it found one. In a bond or a structure the slab's atoms are marked (s) and the layer's (l), and z is from the slab's highest atom under the layer alone. Atoms count as bonded within 1.22 times the sum of their covalent radii plus 0.1 Å, and hollows of different stacking aren't told apart. Wavenumbers are with the slab held still, so by the reduced mass the stretch of a bond to one of its atoms is too low, by up to about half where that atom is much the lighter. The layer is held still too, so the stretch of a heavy atom's bond to one of its light atoms can be several times too low. The layer serves as the surface. Its atoms stay near their places in the lowest arrangement found in which all touch the slab, and none of the slab's moves by over about 1.8 Å. Each energy is taken against that layer alone. Whatever the equation names is added to the whole layer. Whether such a layer would form, or last at a process's temperature, isn't tested here.", "the_layer_alone_in_rev-vdW-DF2": {"copies_by_their_bonds": {"Al to 4 Al": 10}, "contacts_of_bonding_length_between_copies": {"Al–Al": 17}}, "known_errors": ["Against 9 binding energies of H, O and small molecules on Ru, Rh and Ir, derived from measurements, the mean absolute error was 0.33 eV (29% of the mean size) in rev-vdW-DF2, 0.49 (43%) in r²SCAN+rVV10, 0.33 (29%) in optB88-vdW and 0.29 (25%) in RPBE. In rev-vdW-DF2, all of them were too strong. RPBE's error is mostly that of NH₃ and two alkanes, which it binds too weakly or not at all. In rev-vdW-DF2, 7 differences between them of over 0.2 eV (0.61 on average) were 25% off, and 100% had the right sign. So rev-vdW-DF2 missed our pass mark (0.2 eV and 25%, with differences under 50% off and 85% right in sign). Trends between faces are barely tested. No measured case had a halogen, a precursor or a large ligand, or was on Mo or a compound.", "In all 26 whole reactions that were checked against tabulated enthalpies (of metal halides, carbonyls and RuO₄), all four methods put the way from the gaseous precursor to the film too far uphill, by a mean 1.6 to 1.9 eV a molecule (47% to 57% of the mean size). Their spread doesn't show this error, and how it's shared among the steps is unknown.", "That check is of clean faces. Among spectators only two values were checked, water's binding among O on Ru and CO's barrier to burning among O on Rh (with 0.44 of a layer, against the measured 0.5), and the mean absolute error was 0.18 eV (20% of the mean size) in rev-vdW-DF2, 0.33 (37%) in r²SCAN+rVV10, 0.18 (21%) in optB88-vdW and 0.27 (30%) in RPBE. These are too few for a pass.", "A lower arrangement may exist. A fragment that is no step's reactant has seldom had such a start.", "Of 161 random states and tops on covered faces, a search twice as long from another seed found one lower by over 0.1 eV for 29 (18%), by 1.12 eV at most, and only a higher one for 25. It found one for 1 of the 2 that had none.", "In 14 random cases with no spin in the narrower cells, VASP's r²SCAN+rVV10 gave the saddles' heights over their two ends within 0.008 eV of this program's on average (1.0% of their mean size), and 0.04 eV at worst."], "search": "The learned potential PET-MAD relaxed 112 starts, and then 96 changes to the lowest. Another learned potential relaxed the lowest again, with more starts. DFT relaxed 5 of the proposed structures.", "reaction": "Ru(solid) + 6 CH4(g) → Ru(chd)* + 8 H2(g)", "its_energy_eV": {"covered": {"rev-vdW-DF2": 4.06, "r²SCAN+rVV10": 4.55, "optB88-vdW": 4.01, "RPBE": 5.49, "range": "1.48 eV, 33% of their mean size (0.54 eV without RPBE)", "signs": "agree"}, "clean": {"rev-vdW-DF2": 5.42, "r²SCAN+rVV10": 6.26, "optB88-vdW": 5.32, "RPBE": 6.79}}, "rise_from_the_clean_face_eV": {"rev-vdW-DF2": -1.36, "r²SCAN+rVV10": -1.72, "optB88-vdW": -1.31, "RPBE": -1.3, "range": "0.42 eV, 30% of their mean size (0.41 eV without RPBE)", "signs": "agree"}, "in_rev-vdW-DF2": {"bonded": "Ru to 5 Al", "bonded_on_the_clean_face": "Ru to 4 Al and 1 Ru", "bonds_to_the_slab_Å": {"Ru1–Al(l)": [2.43, 2.44, 2.48, 2.49], "Ru1–Al(s)": [2.75]}, "own_bonds_Å": {"Ru1–C2": 2.19, "Ru1–C4": 2.19, "C2–C4": 1.43, "Ru1–C6": 2.27, "C4–C6": 1.44, "C6–C8": 1.52, "C8–C11": 1.54, "Ru1–C14": 2.28, "C2–C14": 1.44, "C11–C14": 1.52}, "bader_charge_e": -2.66, "bader_charges_e": {"Ru1": -2.28, "C2": -0.11, "C4": -0.11, "C6": -0.15, "C8": 0.06, "C11": 0.06, "C14": -0.16}, "work_function_eV": {"the_layer_alone": 4.19, "with_it": 3.8}, "wavenumbers_cm-1": "43 53 60 130 150 172 176 251 323 358 431 517 541 604 789 812 817 827 857 883 929 981 992 1003 1057 1091 1123 1167 1218 1232 1298 1309 1372 1399 1407 1430 1445 2892 2903 2918 2938 3011 3018 3077 3090", "structure_Å": "Ru1 0.00 0.00 2.89; C2 -0.45 0.78 4.89; H3 -0.53 1.85 5.08; C4 0.80 0.10 4.93; H5 1.73 0.63 5.15; C6 0.75 -1.30 4.60; H7 1.72 -1.81 4.54; C8 -0.37 -2.15 5.18; H9 -0.12 -2.39 6.23; H10 -0.43 -3.11 4.65; C11 -1.72 -1.42 5.12; H12 -2.15 -1.33 6.13; H13 -2.45 -2.00 4.53; C14 -1.59 -0.02 4.53; H15 -2.54 0.52 4.43; Al(s) 0.03 0.02 0.14; Al(l) -0.47 2.22 1.87; Al(l) 2.15 0.66 1.85; Al(l) 0.60 -2.14 1.90; Al(l) -2.12 -0.57 1.84"}, "run_times": ["a search for a fragment's layers with the learned potential PET-MAD (108 atoms): 731 s on 16 vCPUs (AMD EPYC).", "anneals by molecular dynamics, and relaxations with a learned potential, and not DFT (94 atoms): 96 s on one shared H100.", "relaxations with a learned potential, and not DFT, 2 runs (94 to 109 atoms): 1 to 23 s each on one shared H100.", "rev-vdW-DF2 relaxation of a slab in our DFT code, 10 runs (94 to 109 atoms): 45 to 663 s each on 16 vCPUs (AMD EPYC, Intel Xeon).", "rev-vdW-DF2 single point on a slab in our DFT code, with a search for lower electronic states, 4 runs (94 to 109 atoms): 30 to 567 s each on 16 vCPUs (AMD EPYC, Intel Xeon).", "a search for a fragment's poses with the learned potential PET-MAD (109 atoms): 702 s on 16 vCPUs (Intel Xeon).", "r²SCAN+rVV10 single point on a slab in our DFT code, with a search for lower electronic states, 2 runs (94 to 109 atoms): 176 to 227 s each on 16 vCPUs (Intel Xeon).", "optB88-vdW single point on a slab in our DFT code, with a search for lower electronic states, 2 runs (94 to 109 atoms): 35 to 127 s each on 16 vCPUs (AMD EPYC, Intel Xeon).", "RPBE single point on a slab in our DFT code, with a search for lower electronic states, 2 runs (94 to 109 atoms): 41 to 64 s each on 16 vCPUs (AMD EPYC, Intel Xeon).", "rev-vdW-DF2 force constants of an adsorbate by finite differences in our DFT code, 3 runs (109 atoms): 482 to 748 s each on 16 vCPUs (AMD EPYC, Intel Xeon)."]}